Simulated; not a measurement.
{"formula": "Na2MoReO6", "space_group": "P2_1/c", "property": "band gap", "method": {"name": "HSE06, without phonons or spin–orbit coupling", "program": "dft", "known_error": "In our one test on a magnet of a 4d or 5d metal HSE06's gap was about 2 eV wider than the measured one, and in 44 magnetic insulators of 3d metals it missed by 0.7 eV on average."}, "notes": ["Whether the gap is direct is judged in the zone of the magnetic cell, which is twice as large as the crystal's primitive cell and folds its bands.", "Spin–orbit coupling, which is left out, may change this gap.", "An atomic sphere holds only a third to three quarters of a 4d or 5d ion's spin.", "The remaining notes are on the crystal's structure and ground state.", "The gap in r²SCAN+U may be too narrow, but a U on Mo or W can also open a gap in a crystal that is really a metal.", "r²SCAN+U can choose the wrong magnetic order, or give one to a crystal that really has none."], "caution": "Some of these results are doubtful; see the notes after them.", "values": {"band_gap_eV": 0.49, "gap_type": "indirect", "least_direct_gap_eV": 0.64, "band_gap_with_spin_orbit_eV": null, "sizes_of_the_largest_moments_within_atomic_spheres_μB": {"Mo": 1.08}}, "structure": {"cell": {"a": 5.42, "b": 5.47, "c": 9.416, "beta": 125.13}, "sites": [["Na", "4e", 0.2548, 0.0252, 0.75], ["Mo", "2a", 0, 0, 0], ["Re", "2d", 0.5, 0, 0.5], ["O", "4e", 0.1966, 0.0111, 0.2599], ["O", "4e", 0.257, 0.7066, 0.0315], ["O", "4e", 0.3278, 0.2256, 0.0328]], "relaxed_in": "r²SCAN+U (U = 2.7 eV on Mo)", "starting_structure": "a calculated one from the Open Quantum Materials Database"}, "ground_state": {"method": "r²SCAN+U", "program": "dft", "energy_above_hull_meV_per_atom": 4, "band_gap_eV": 0.69, "band_gap_with_spin_orbit_eV": 0.58, "magnetic_order": "antiferromagnetic"}, "notes_on_the_results": {"notes": ["HSE06 can hold up moments and open a false gap in a compound of a 4d or 5d metal that is really a metal, as many ruthenates and molybdates are.", "HSE06 with spin–orbit coupling isn't set up here for magnets. The change that the coupling makes in r²SCAN+U would leave a gap of 0.38 eV, but what it does to this partly filled shell there needn't hold in HSE06.", "The remaining notes are on the crystal's structure and ground state.", "In its magnetic order, a distortion shifts atoms by up to 0.01 Å, which is averaged out in the structure that is given.", "The ground state's band edges weren't searched for again with spin–orbit coupling, so its gap with that may be too wide."]}, "run_times": {"this_property": ["HSE06 single point with band energies (40 atoms, 3×3×3 k-mesh, bands at 17 k-points, spin-polarised): 6.2 min on 32 vCPUs (Intel Xeon).", "PBEsol+U single point (40 atoms, 8 k-points, spin-polarised): 43 s on 4 vCPUs (Intel Xeon).", "HSE06 single point (40 atoms, 3×3×3 k-mesh, spin-polarised): 5.1 min on 32 vCPUs (Intel Xeon).", "Together these used 6.1 vCPU-hours."]}}